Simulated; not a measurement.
{"formula": "Ba2SrO3", "space_group": "P-3m1", "property": "infrared spectrum", "method": {"name": "r²SCAN, from the harmonic vibrations at Γ and the Born charges", "program": "dft", "known_error": "In our tests of r²SCAN on 200 measured infrared and Raman lines of 41 crystals, half of the frequencies were within 1.6% and nine in ten within 7%, soft ones worst, but no intensity was compared with a measurement."}, "notes": ["By symmetry, the optical modes are 2A1g + 2Eg, seen in Raman spectra alone; and 3A2u + 3Eu, seen in infrared spectra alone.", "Only a few kinds of bond are examined in naming a mode's motion, so it may also stretch others.", "The lines are at their harmonic, transverse frequencies. Stability away from Γ wasn't calculated. Intensities are areas, averaged over directions and for a mole of the formula as it's written. A relative one has the largest as 100, and is null where symmetry forbids the line. Brackets give the direction of the field that is absorbed. Only the main shares of the kinetic energy are given.", "The remaining notes are on the crystal's structure and ground state.", "The gap in r²SCAN is typically 20 to 30% too narrow, by our tests."], "structure": {"cell": {"a": 3.822, "c": 9.419}, "sites": [["Ba", "2d", "1/3", "2/3", 0.3265], ["Sr", "1a", 0, 0, 0], ["O", "1b", 0, 0, 0.5], ["O", "2d", "1/3", "2/3", 0.8467]], "relaxed_in": "r²SCAN", "starting_structure": "a calculated one from the Open Quantum Materials Database"}, "values": {"infrared_active_lines": 6, "strongest_line_cm-1": 140, "its_intensity_km_per_mol": 2700, "total_intensity_km_per_mol": 4280, "highest_polar_longitudinal_frequency_cm-1": 427, "lines": [{"frequency_cm-1": 58, "symmetry": "Eg", "relative_intensity": null, "raman_active": true, "kinetic_energy": "Ba 100%"}, {"frequency_cm-1": 72, "symmetry": "Eu (⊥ c)", "relative_intensity": 3, "raman_active": false, "kinetic_energy": "Sr 66%, Ba 29%"}, {"frequency_cm-1": 138, "symmetry": "A2u (∥ c)", "relative_intensity": 46, "raman_active": false, "kinetic_energy": "O 80%, Ba 19%", "motion": "stretches Ba–O"}, {"frequency_cm-1": 140, "symmetry": "Eu (⊥ c)", "relative_intensity": 100, "raman_active": false, "kinetic_energy": "O 85%", "motion": "stretches Ba–O"}, {"frequency_cm-1": 143, "symmetry": "A1g", "relative_intensity": null, "raman_active": true, "kinetic_energy": "Ba 96%"}, {"frequency_cm-1": 171, "symmetry": "A2u (∥ c)", "relative_intensity": 8, "raman_active": false, "kinetic_energy": "Sr 73%"}, {"frequency_cm-1": 209, "symmetry": "Eu (⊥ c)", "relative_intensity": 2, "raman_active": false, "kinetic_energy": "O 98%", "motion": "stretches Ba–O"}, {"frequency_cm-1": 220, "symmetry": "Eg", "relative_intensity": null, "raman_active": true, "kinetic_energy": "O 100%"}, {"frequency_cm-1": 407, "symmetry": "A1g", "relative_intensity": null, "raman_active": true, "kinetic_energy": "O 96%", "motion": "stretches Ba–O and Sr–O"}, {"frequency_cm-1": 414, "symmetry": "A2u (∥ c)", "relative_intensity": 0, "raman_active": false, "kinetic_energy": "O 94%", "motion": "stretches Ba–O"}]}, "ground_state": {"method": "r²SCAN", "program": "dft", "energy_above_hull_meV_per_atom": 21, "magnetic_order": "none"}, "notes_on_the_results": {"notes": ["The Born charges, as means over directions and each element's atoms, are 2.70 for Ba, 2.46 for Sr and −2.62 for O."]}, "run_times": {"this_property": ["r²SCAN DFPT Γ-point phonons, permittivity and Born charges with their ground state (6 atoms, 144 k-points, further k-points of its own for the field's response): 15 s on 16 vCPUs (AMD EPYC)."]}}